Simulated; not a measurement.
{"formula": "Ta2CS2", "space_group": "P-3m1", "property": "surface energy and work function", "of": {"face": "(0 0 0 1)", "termination": "S, with Ta at 1.61 Å beneath it as cut"}, "method": {"name": "r²SCAN+rVV10 on a slab", "program": "dft", "known_error": "In our r²SCAN tests, work functions were 0.2 eV too low on average and up to 0.7 (37 faces of 16 crystals), and five elements' mean surface energies within 21% of measurement; compounds' are untested."}, "notes": ["The surface stress is rough: in our test on one face of a metal, it went from 0.8 to 1.9 N/m with the mesh and the thickness.", "Layers, chains or molecules can stay where the learned potential left them, with forces under the limit, so the outer atoms' moves are unsure.", "The cut breaks no bond between nearest neighbours.", "The slab is bare and stoichiometric. A learned potential (PET-OMat) chose its cut and starting positions, from which r²SCAN+rVV10 relaxed it. A reconstruction may have been missed, and no other thickness was tried.", "The values leave out spin–orbit coupling."], "structure": {"cell": {"a": 3.275, "c": 8.623}, "sites": [["Ta", "2d", "1/3", "2/3", 0.1369], ["C", "1a", 0, 0, 0], ["S", "2d", "1/3", "2/3", 0.6769]], "relaxed_in": "r²SCAN+rVV10", "starting_structure": "a calculated one from the Materials Project", "slab": {"atoms": 10, "thickness_A": 17.2, "surface_cell": {"a": 3.28, "b": 3.28, "gamma": 120.0}}}, "values": {"surface_energy_J_per_m2": 0.21, "cleavage_energy_meV_per_A2": 26.0, "work_function_eV": 5.59, "tensile_surface_stress_averaged_over_directions_N_per_m": 0.0, "outer_atoms_move_out_from_slab_middle_A": {"S": 0.01}}, "ground_state": {"method": "r²SCAN+rVV10", "program": "dft", "energy_above_hull_meV_per_atom": 14, "magnetic_order": "none"}, "notes_on_the_results": {"notes": ["The remaining notes are on the crystal's structure and ground state.", "The crystal lies 14 meV per atom above another structure of this formula, one from our own calculations in space group P3m1."]}, "run_times": {"this_property": ["The learned potential PET-OMat, first guess at the structure, which DFT may not use (5 atoms): 14 s on 4 vCPUs (AMD EPYC).", "The learned potential PET-OMat, screening and relaxations of candidate slabs (at most 112 atoms, 13 faces): 2.4 min on 16 vCPUs (Intel Xeon).", "r²SCAN+rVV10 relaxation in a fixed cell (10 atoms, 121 k-points, cell with vacuum, 3 steps): 6 s on 16 vCPUs (AMD EPYC).", "r²SCAN+rVV10 single point, 2 runs: 15 s (10 atoms, 289 k-points, cell with vacuum) and 16 s (5 atoms, 2,312 k-points) on 4 vCPUs (AMD EPYC).", "Together these used 43 vCPU-minutes."]}}